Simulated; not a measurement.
{"formula": "Mg3Pd2Pt2", "space_group": "C2/m", "property": "electric field gradients and quadrupole couplings", "method": {"name": "r²SCAN", "program": "our DFT code", "known_error": "These runs use's own PAW data, which differ from the ground state's."}, "notes": ["The gradients are for atoms at rest. Vzz is the tensor's principal value of largest size. A coupling is the size of eQVzz/h, for the isotope's tabulated quadrupole moment Q (Stone, IAEA, INDC(NDS)-0833, 2021). A site's number counts its element's sites in the structure's order.", "Spin–orbit coupling is left out, which can move the gradients at and beside Pt. In our tests it moved some heavy elements' by next to nothing, and Bi's in Bi₂Se₃ by over half.", "We haven't compared a gradient at Pt with measurement, so the known error doesn't cover it."], "caution": "Some of these results are doubtful; see the notes after them.", "structure": {"cell": {"a": 7.65, "b": 4.396, "c": 6.953, "beta": 111.19}, "sites": [["Mg", "2a", 0, 0, 0], ["Mg", "4i", 0.4264, 0, 0.2809], ["Pd", "4i", 0.2854, 0, 0.8556], ["Pt", "4i", 0.1361, 0, 0.4093]], "relaxed_in": "r²SCAN", "starting_structure": "a calculated one from the Alexandria database"}, "values": {"sites": {"Mg1": {"Vzz_1e21_V_per_m2": -1.31, "asymmetry": 0.01, "isotope": "25Mg", "quadrupole_coupling_size_MHz": 6.3, "highest_NQR_line_MHz": 1.89}, "Mg2": {"Vzz_1e21_V_per_m2": 1.21, "asymmetry": 0.01, "isotope": "25Mg", "quadrupole_coupling_size_MHz": 5.83, "highest_NQR_line_MHz": 1.75}, "Pd": {"Vzz_1e21_V_per_m2": -3.07, "asymmetry": 0.04, "isotope": "105Pd", "quadrupole_coupling_size_MHz": 48.9, "highest_NQR_line_MHz": 14.7}, "Pt": {"Vzz_1e21_V_per_m2": 4.9, "asymmetry": 0.05, "Vzz_axis": "along its bonds to Mg and Pd"}}}, "ground_state": {"method": "r²SCAN", "program": "our DFT code", "energy_above_hull_meV_per_atom": 112, "magnetic_order": "none"}, "notes_on_the_results": {"notes": ["By Löwdin's projections in our DFT code, Pt's d orbitals hold 9.37 electrons, and dxy + dx²−y² − (dxz + dyz)/2 − dz² is +0.04, with z along the axis of Vzz. These counts move charge from anions to cations, so they compare only between sites with like neighbours, and to about 0.03 electron. A positive imbalance makes Vzz more positive, but uneven p orbitals, which aren't counted, often outweigh it.", "The gradient at Pd and Pt is what is left of large parts that cancel. In our repeats of gradients over 0.3 × 10²¹ V/m² that passed our other checks, our DFT code's and VASP's sizes differed by over a quarter at 3 of 36 sites of Pd.", "At Mg1, Mg2 and Pd, a coarser mesh of k-points may change the gradient by up to a quarter, or by 0.04 × 10²¹ V/m² where it is small.", "The remaining notes are on the crystal's structure and ground state.", "The crystal's structure is within 0.1 Å of space group R-3m."]}, "run_times": {"this_property": ["Our DFT code, r²SCAN single point with electric field gradients (7 atoms, 3,610 k-points): 60 s on 16 vCPUs (Intel Xeon).", "Our DFT code, r²SCAN single point with electric field gradients on a coarser k-mesh as a check (7 atoms, 1,800 k-points): 37 s on 4 vCPUs (Intel Xeon).", "Our DFT code, r²SCAN single point (7 atoms, 847 k-points): 10 s on 16 vCPUs (AMD EPYC).", "Together these used 21 vCPU-minutes."]}}